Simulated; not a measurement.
{"film": "amorphous Ga–Zn oxide (Ga:Zn = 5:1)", "defect": "one H in an oxygen vacancy", "method": "Plane-wave PAW DFT in VASP 6.6.1, with the potentials In_d, Ga_d_GW, Zn, O and H, at 450 eV, in a periodic amorphous cell of about 72 metal atoms, made self-consistent at the one k-point (¼, ¼, ¼). Each run begins with a rough one in PBEsol, which in a charged cell gives a BRMIX warning, as it starts from neutral atoms. Every run is a single point at a structure that r²SCAN relaxed in our DFT code, in a cell that a learned potential had quenched. A defect's structure is a minimum from a search about one site. It needn't be the lowest there, nor its charge the stable one. The cell has one defect for about 100 O, and a uniform background cancels any charge. Its O are matched to the perfect film's by the least movement, which also names any vacant site, and a distance from the defect is from the nearest of that site and its H. r²SCAN and LAK are meta-GGAs, and HSE06 is a screened hybrid. A shift is a core electron's binding energy, as XPS sees it, less its element's mean in the perfect cell. An initial-state shift has no hole, and is that of the depth of r²SCAN's 1s level, for the metals too. A shift with the hole comes from the cost in total energy of taking an electron from one atom's O 1s, In 3d, Ga 2p or Zn 2p shell and out of the cell, while the valence electrons relax, without spin, and the atoms and the other core electrons are held. That cost less the 1s level's depth is set against its mean over eight O, or two atoms of that metal, drawn at random from the perfect cell, and the difference is added to the initial-state shift. A defect's cell is aligned with the perfect one on the levels of the half of the atoms that lie furthest from the defect. The atoms described are any hydroxyl's O, the nearest metal to any H on metal and, where electrons are trapped, the nearby metal or pair of metals whose spheres gain most s electrons in r²SCAN. Beside an H, those must also match the metals that hold the electrons in our DFT code. If that leaves no O or no metal, the most changed one is added, which is that within 4 Å whose 1s level the defect moves most, up or down. In, Ga and Zn count as bonded to O within 2.65, 2.35 and 2.5 Å, and to H within 2.45, 2.2 and 2.25, and H to O within 1.3.", "film's_making": "The film is modelled by 8 cubic, periodic and stoichiometric cells of 174 atoms, with no surface and no hydrogen of their own. A learned potential cooled each from a melt, at 10 K/ps from 1,900 to 700 K, at no pressure. r²SCAN relaxed the cells to zero pressure, though a cube keeps a shear stress of about 1 GPa, and aged them: it put a vacancy (neutral, and +2) or a proton at each O, or a hydride beside each metal atom, relaxed, undid that and relaxed again, and kept any form that was over 0.04 eV lower with no O–O or metal–metal bond. A wider search can still find lower ones. A sputtered or ALD film isn't made so, and its structure may differ.", "known_errors": "An initial-state shift can have the wrong sign beside a defect: in our first 450 or so defects, r²SCAN's hole added 0.4 to 1.0 eV at a hydroxyl, and took 0.3 to 1.0 eV from a metal with trapped electrons, 0.2 ± 0.1 from a hydride's metal and 0.1 ± 0.2 from an O beside a vacancy. Beside a charged defect that was alone, with no free carriers, the shifts would be roughly 0.2 eV higher for each positive charge and lower for each negative one, which can be 100% of them, and that isn't added. The few drawn atoms leave the zero of the shifts with a hole unsure by about 0.04 eV, or 8% of a shift of 0.5 eV. In five defects' cells, a cutoff of 600 eV or four k-points moved r²SCAN's shifts by at most 0.01 eV, or 2% of their mean size. Between gases, such shifts were within about 5% of those of PySCF with all electrons, though each metal had only two or three gases. No larger cell was tried, and no second code has repeated a film.", "lab_check": "Against hydroxyls' measured O 1s shifts in eight crystalline hydroxides and oxyhydroxides, r²SCAN's were 14% (0.16 eV) off on average, mostly too small, which passes our bar of 25%. LAK's and HSE06's were 12% off. In amorphous InGaZnO₄, ZnGa₂O₄ and ZnAl₂O₄, seven separations of O 1s from a metal's line, less the same in that metal's own oxide, were 92% (0.23 eV) off in r²SCAN, which misses that bar, though the sources themselves scatter by 0.1 to 0.3 eV. The shifts of metal–metal bonds in GaSe and InSe had the right sign and were 33% too small, but are too few for a test. No shift at a vacancy or a hydride was checked.", "series": "XPS shifts: single H atoms in oxygen vacancies in amorphous Ga–Zn oxide (Ga:Zn = 5:1)", "cell": {"name": "cell 2, site 115", "atoms_with_no_defect": "Ga60 Zn12 O102", "side_Å": 12.89, "film's_density_g/cm³": 5.2}, "charge": "+1", "hydrogen_is": "H on metal", "metals_about_the_vacant_site_in_the_perfect_film": "Ga3", "atoms_within_4_Å_of_the_defect_or_described_below,_by_their_numbers_in_this_cell,_xyz_in_Å": "the vacant site: -0.40 -0.39 -0.27; H 173: 0.00 0.00 0.00; Ga 40: -0.22 0.70 1.36; O 163: -2.48 -1.06 0.35; Ga 48: 1.83 -1.32 -0.55; Ga 19: -2.26 -1.59 -1.38; O 78: 2.56 0.10 0.45; O 79: 1.39 -0.77 -2.22; O 100: 0.48 2.44 1.35; O 161: 1.24 -2.52 0.65; O 133: -2.12 1.90 -0.38; O 83: 0.01 -0.38 2.86; Zn 68: 2.12 2.02 0.18; O 92: -2.45 -0.07 -2.43; O 72: -1.91 1.08 2.10; O 75: 1.51 2.14 -1.61; O 106: -1.09 -2.57 -2.35; Ga 38: -3.10 0.79 0.73; Zn 62: 1.36 -1.64 2.57; Ga 21: -2.49 -2.65 1.46; Ga 29: 2.27 0.80 -2.61; Ga 42: -2.57 1.77 -2.14; O 101: -1.88 -3.75 -0.13; Zn 66: 0.34 -2.01 -3.59; Zn 67: -1.31 3.58 0.49; Ga 57: 0.17 3.25 -2.22; Ga 25: -1.69 -0.16 3.60", "atoms": [{"line": "O 1s of atom 79", "is": "the most changed O within 4 Å", "neighbours_(and_how_many_O_each_metal_has)": "Ga at 1.81 Å (4 O), Ga at 1.84 Å (4 O), Zn at 2.12 Å (5 O)", "from_the_defect_Å": 2.68, "in_the_perfect_film": "Ga at 1.84 Å (4 O), Ga at 1.86 Å (4 O), Ga at 2.16 Å (5 O), Zn at 2.29 Å (5 O)", "moved_from_there_Å": 0.52, "initial-state_shift_in_r²SCAN_eV": -0.07, "of_which_the_change_from_the_perfect_film_eV": -0.36, "shift_with_the_hole_eV": {"r²SCAN": -0.18, "LAK": -0.19, "HSE06": -0.18}}, {"line": "Ga 2p of atom 40", "is": "the nearest metal to an H on metal", "neighbours": "O at 1.86, 1.87 and 1.88 Å; H at 1.55 Å; nearest metal Ga at 2.81 Å", "from_the_defect_Å": 1.55, "in_the_perfect_film": "O at 1.85, 1.85, 1.86 and 1.87 Å; nearest metal Ga at 2.80 Å", "moved_from_there_Å": 0.22, "initial-state_shift_in_r²SCAN_eV": 0.01, "of_which_the_change_from_the_perfect_film_eV": -0.18, "shift_with_the_hole_eV": {"r²SCAN": -0.13, "LAK": -0.13, "HSE06": -0.17}}], "other_atoms_within_4_Å": {"columns": "the atom (and its neighbours), its distance from the defect in Å, its initial-state shift in r²SCAN, and the change in that from the perfect film, in eV", "rows": ["O 163 (Ga3, was Ga4) 2.27 0.18 -0.09", "Ga 48 (4 O) 2.32 0.15 0.17", "Ga 19 (4 O) 2.48 0.17 0.04", "O 78 (Ga2Zn) 2.60 0.03 -0.02", "O 100 (Ga2Zn2) 2.83 0.32 -0.15", "O 161 (Ga2Zn) 2.84 0.21 0.32", "O 133 (Ga2Zn) 2.87 -0.21 -0.10", "O 83 (Ga2Zn) 2.88 -0.22 -0.02", "Zn 68 (4 O) 2.94 0.33 -0.06", "O 92 (Ga3) 3.00 0.05 0.08", "O 72 (Ga4) 3.04 -0.13 -0.01", "O 75 (Ga2Zn) 3.07 0.22 -0.08", "O 106 (Ga2Zn) 3.09 -0.10 0.10", "Ga 38 (5 O) 3.11 0.14 0.08", "Zn 62 (4 O) 3.34 0.33 0.05", "Ga 21 (5 O) 3.53 -0.05 -0.25", "Ga 29 (4 O) 3.55 0.04 -0.10", "Ga 42 (4 O) 3.59 -0.59 0.01", "O 101 (Ga3) 3.67 -0.55 -0.12", "Zn 66 (5 O) 3.77 -0.56 -0.11", "Zn 67 (5 O) 3.85 -0.09 -0.02", "Ga 57 (4 O) 3.95 -0.22 -0.04", "Ga 25 (5 O) 3.98 -0.29 -0.09"]}, "initial-state_shifts_in_r²SCAN_of_the_cell's_101_O": {"mean_change_from_the_perfect_film_of_the_12_within_4_Å_eV": -0.04, "greatest_eV": {"here": 1.06, "at_the_same_sites_in_the_perfect_film": 0.72}, "number_over_+0.8_eV": {"here": 1, "at_the_same_sites_in_the_perfect_film": 0}}, "rough_addition_to_the_shifts_beside_the_defect_if_it_were_alone,_with_no_background_or_free_carriers,_as_a_point_charge_in_the_film's_calculated_static_permittivity_eV": 0.24, "mean_seconds_for_one_hole_on_16_vCPUs,_with_the_last_two_starting_from_r²SCAN's_orbitals": {"the start in PBEsol": 288, "r²SCAN": 372, "LAK": 407, "HSE06": 3206}, "run_times": ["r²SCAN ground state, with core levels and field gradients, in VASP, 2 runs (174 atoms): 461 to 493 s each on 16 vCPUs (Intel Xeon).", "single points with a core hole in r²SCAN, then LAK, then HSE06, in VASP, 2 runs (174 atoms): 3,649 to 4,902 s each on 16 vCPUs (AMD EPYC, Intel Xeon).", "LAK ground state, with core levels and field gradients, in VASP (174 atoms): 634 s on 16 vCPUs (AMD EPYC).", "HSE06 ground state, with core levels and field gradients, in VASP (174 atoms): 3,354 s on 16 vCPUs (AMD EPYC)."]}